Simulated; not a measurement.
{"formula": "Sr2FeO3Br", "space_group": "P4/nmm", "property": "core-level binding energy in X-ray photoemission", "of": {"line": "O 1s"}, "method": {"name": "HSE06 without the valence electrons' spin–orbit coupling, with a core electron taken out of one atom in a supercell of 112 atoms, and the valence electrons relaxed (ΔSCF)", "program": "dft", "known_error": "In our tests without moments, this calculation in HSE06 missed 25 measured lines of B to Ti by 0.45 eV on average, mostly on the low side."}, "notes": ["The spins were started in the crystal's antiferromagnetic order, but without its U.", "Counted from the valence band's top, an energy tells as much of that top as of the atom's charge, and a spectrum that is counted from the Fermi level would lie higher.", "The sites of O are numbered as the structure lists them, and a value without a site is the mean over its atoms.", "The energies are the calculation's own, with no measured line to set their scale. In the supercell, the DFT code's search for a lower state of the electrons was off. Satellites, vibrations and surfaces are left out.", "The remaining notes are on the crystal's structure and ground state.", "In our tests on oxides, the gap in r²SCAN with a U missed measured ones by 0.5 eV on average, and was about as often too wide as too narrow.", "r²SCAN+U+rVV10 can choose the wrong magnetic order, or give one to a crystal that really has none."], "structure": {"origin_choice": 2, "cell": {"a": 3.929, "c": 15.15}, "sites": [["Sr", "2c", 0.25, 0.25, 0.0905], ["Sr", "2c", 0.25, 0.25, 0.3234], ["Fe", "2c", 0.25, 0.25, 0.8048], ["O", "2c", 0.25, 0.25, 0.9299], ["O", "4f", 0.75, 0.25, 0.2168], ["Br", "2c", 0.25, 0.25, 0.5848]], "relaxed_in": "r²SCAN+U+rVV10 (U = 2.5 eV on Fe)", "starting_structure": "a measured one from the Crystallography Open Database"}, "values": {"binding_energy_from_the_valence_band_top_eV": 526.71, "binding_energy_from_the_valence_band_top_by_site_eV": {"O1": 526.59, "O2": 526.77}, "counted_from": "the valence band's top"}, "ground_state": {"method": "r²SCAN+U+rVV10", "program": "dft", "energy_above_hull_meV_per_atom": 0, "magnetic_order": "antiferromagnetic"}, "notes_on_the_results": {"notes": ["The same calculation in plain r²SCAN gives a mean of 528.41 eV. Part of that difference is the core's own, and alike in all of the element's crystals.", "The hole leaves the supercell charged. The DFT code adds 0.33 eV for its periodic images, with the electrons' permittivity of 4.3 to 5.0 that it gives in PBEsol+U."]}, "run_times": {"this_property": ["HSE06 single point (28 atoms, 16 k-points, spin-polarised): 49 s on 16 vCPUs (AMD EPYC).", "PBEsol+U DFPT permittivity and Born charges with their ground state (28 atoms, 36 k-points, further k-points of its own for the field's response, spin-polarised): 82 s on 16 vCPUs (AMD EPYC).", "pydefect, image-charge correction: 2 s on 4 vCPUs (Intel Xeon).", "HSE06 ΔSCF core-level binding energy from a ground state and a core-hole run, 2 runs (112 atoms, 4 k-points, spin-polarised): 2.1 to 2.8 h each on 32 vCPUs (Intel Xeon).", "r²SCAN+U+rVV10 single point (28 atoms, 16 k-points, spin-polarised): 24 s on 4 vCPUs (AMD EPYC).", "r²SCAN single point (28 atoms, 16 k-points, spin-polarised): 20 s on 4 vCPUs (AMD EPYC).", "r²SCAN ΔSCF core-level binding energy from a ground state and a core-hole run, 2 runs (112 atoms, 4 k-points, spin-polarised): 5.5 min each on 16 vCPUs (AMD EPYC).", "Together these used 163 vCPU-hours."]}}